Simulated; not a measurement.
{"formula": "Ti2NbV2B6", "space_group": "Cmmm", "property": "Bader charges", "method": {"name": "r²SCAN, with Bader's analysis of the density", "program": "our DFT code", "known_error": "In our tests on over 100 crystals, our DFT code's and VASP's mean charges of an element differed by 0.01 e in the median, and by about 0.3 e at most, in perchlorates, where our DFT code's match a calculation with all the electrons."}, "notes": ["Sites are numbered by element in the order of the structure's list, and are given only where an element's atoms differ by 0.05 e or more.", "A Bader charge is not an oxidation state: in a salt it's usually smaller, and in an alloy it also counts how the atoms share the space.", "Our own script averages the atoms' charges, and gives any maximum of the density on a bond between two like atoms of a non-metal or metalloid to those atoms.", "Electrons between the atoms, as in an electride, count as an atom's unless the density has a maximum there."], "values": {"mean_charges_e": {"Ti": 1.4, "Nb": 1.45, "V": 0.98, "B": -1.03}, "charges_of_unlike_sites_e": {"B1": -1.15, "B2": -1.09, "B3": -0.87}, "mean_basin_volumes_Å3": {"Ti": 8.9, "Nb": 11.0, "V": 10.0, "B": 9.4}}, "structure": {"cell": {"a": 3.032, "b": 21.834, "c": 3.186}, "sites": [["Ti", "4i", 0, 0.3812, 0], ["Nb", "2a", 0, 0, 0], ["V", "4j", 0, 0.1971, 0.5], ["B", "4i", 0, 0.2724, 0], ["B", "4j", 0, 0.0856, 0.5], ["B", "4j", 0, 0.4577, 0.5]], "relaxed_in": "r²SCAN", "starting_structure": "a calculated one from the Open Quantum Materials Database"}, "ground_state": {"method": "r²SCAN", "program": "our DFT code", "energy_above_hull_meV_per_atom": 50, "magnetic_order": "none"}, "run_times": {"this_property": ["Our DFT code, r²SCAN single point with Bader charges (11 atoms, 960 k-points): 34 s on 4 vCPUs (AMD EPYC)."]}}